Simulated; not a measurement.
{"formula": "Y3Ag2Au", "space_group": "P-3m1", "property": "Bader charges", "method": {"name": "r²SCAN, with Bader's analysis of the density", "program": "our DFT code", "known_error": "In our tests on over 100 crystals, our DFT code's and VASP's mean charges of an element differed by 0.01 e in the median, and by about 0.3 e at most, in perchlorates, where our DFT code's match a calculation with all the electrons."}, "notes": ["A Bader charge is not an oxidation state: in a salt it's usually smaller, and in an alloy it also counts how the atoms share the space.", "Our own script averages the atoms' charges, and gives any maximum of the density on a bond between two like atoms of a non-metal or metalloid to those atoms.", "Electrons between the atoms, as in an electride, count as an atom's unless the density has a maximum there.", "The values leave out spin–orbit coupling."], "structure": {"cell": {"a": 5.1, "c": 6.257}, "sites": [["Y", "1a", 0, 0, 0], ["Y", "2d", "1/3", "2/3", 0.3421], ["Ag", "2d", "1/3", "2/3", 0.8491], ["Au", "1b", 0, 0, 0.5]], "relaxed_in": "r²SCAN", "starting_structure": "a calculated one from the Alexandria database"}, "values": {"mean_charges_e": {"Y": 1.64, "Ag": -1.44, "Au": -2.05}, "mean_basin_volumes_Å3": {"Y": 16.6, "Ag": 28.9, "Au": 33.4}}, "ground_state": {"method": "r²SCAN", "program": "our DFT code", "energy_above_hull_meV_per_atom": 4, "magnetic_order": "none"}, "run_times": {"this_property": ["Our DFT code, r²SCAN single point with Bader charges (6 atoms, 800 k-points): 18 s on 4 vCPUs (AMD EPYC)."]}}